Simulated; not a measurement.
{"series": "Capture at the (+6/+5) level of C on an anion's site, in several hosts", "what_changes": "the host", "about": "These values are gathered from the members' own records, and the series may have further members that aren't given here. A pair of members is compared in the methods that have both. The methods disagree on it if two put it in opposite orders, each by more than any stated margin, and it's otherwise too close to tell if one is within that margin. Signs are counted likewise. A percentage is null where the mean size is within the margin. Agreement between methods doesn't show that they're right.", "quantities": [{"quantity": "the level above the valence band, in eV"}, {"quantity": "the mean of the two charges' relaxation energies, in eV", "methods_and_checks": ["DFT, in supercells of 120 to 224 sites, with the screened hybrid HSE06, r²SCAN with 1/ε∞ of exact exchange (DD-r²SCAN), the middle-range hybrid HISS and plain r²SCAN. Each has its own band edges and its own curves, along the line between the two charges' minima. A small v is a vacancy. These missed their lab check: 20 in HSE06, mostly in GaN, were too large by 0.17 eV on average (53% of their mean), as an offset and not a factor, though changes within a host were good to 28%."], "members": [{"member": "C_O in bixbyite In₂O₃", "note": "+5 is never the stable charge. Its own record has further notes. In C_O(+6), C has left its site. In C_O(+5), C has left its site. HSE06's, DD-r²SCAN's, HISS's and r²SCAN's rest on an extended curve.", "DD-r²SCAN": 0.7, "r²SCAN": 0.41}, {"member": "C_O in rutile SnO₂", "note": "+5 is never the stable charge. Its own record has further notes. In C_O(+6), C has left its site. In C_O(+5), C has left its site. HSE06's, DD-r²SCAN's, HISS's and r²SCAN's rest on an extended curve."}, {"member": "C_O in monoclinic ZrO₂", "note": "It lies on site 2 of O's 2 kinds (3 Zr at a mean 2.09 Å in the crystal). +5 is never the stable charge. Its own record has further notes. In C_O(+6), C has left its site. In C_O(+5), C has left its site. r²SCAN's rests on an extended curve.", "HSE06": 1.79, "DD-r²SCAN": 1.91, "HISS": 2.01, "r²SCAN": 1.71}, {"member": "C_O in monoclinic HfO₂", "note": "It lies on site 2 of O's 2 kinds (3 Hf at a mean 2.08 Å in the crystal). +5 is never the stable charge. Its own record has further notes. In C_O(+6), C has left its site. In C_O(+5), C has left its site.", "HSE06": 1.91, "DD-r²SCAN": 2.03, "HISS": 2.1, "r²SCAN": 1.78}, {"member": "C_O in rock-salt MgO", "note": "+5 is never the stable charge. Its own record has further notes. In C_O(+6), C has left its site. In C_O(+5), C has left its site. r²SCAN's rests on an extended curve.", "HSE06": 2.19, "DD-r²SCAN": 2.43, "HISS": 2.45, "r²SCAN": 2.13}]}, {"quantity": "the classical barrier to capturing an electron, in eV, where the level is in the gap and the curves give one under 2.5", "methods_and_checks": ["DFT, in supercells of 120 to 224 sites, with the screened hybrid HSE06, r²SCAN with 1/ε∞ of exact exchange (DD-r²SCAN), the middle-range hybrid HISS and plain r²SCAN. Each has its own band edges and its own curves, along the line between the two charges' minima. A small v is a vacancy. These missed their lab check: half of 16 in HSE06 were 0.12 to 2.3 eV where the measured activation energy is under 0.09, so a high one doesn't show that the real capture is slow."], "members": [{"member": "C_O in bixbyite In₂O₃", "note": "+5 is never the stable charge. Its own record has further notes. In C_O(+6), C has left its site. In C_O(+5), C has left its site. HSE06's and HISS's rest on an extended curve."}, {"member": "C_O in rutile SnO₂", "note": "+5 is never the stable charge. Its own record has further notes. In C_O(+6), C has left its site. In C_O(+5), C has left its site. HSE06's is 0.2 to 0.3, by where the extension begins. DD-r²SCAN's rests on an extended curve."}, {"member": "C_O in monoclinic ZrO₂", "note": "It lies on site 2 of O's 2 kinds (3 Zr at a mean 2.09 Å in the crystal). +5 is never the stable charge. Its own record has further notes. In C_O(+6), C has left its site. In C_O(+5), C has left its site. HSE06's is 0.1 to 0.3, by where the extension begins. r²SCAN's rests on an extended curve.", "r²SCAN": 0.08}, {"member": "C_O in monoclinic HfO₂", "note": "It lies on site 2 of O's 2 kinds (3 Hf at a mean 2.08 Å in the crystal). +5 is never the stable charge. Its own record has further notes. In C_O(+6), C has left its site. In C_O(+5), C has left its site. HSE06's is not found, as the level stops moving."}, {"member": "C_O in rock-salt MgO", "note": "+5 is never the stable charge. Its own record has further notes. In C_O(+6), C has left its site. In C_O(+5), C has left its site. HSE06's is over 2.5."}]}, {"quantity": "the classical barrier to capturing a hole, in eV, where the level is in the gap and the curves give one under 2.5", "methods_and_checks": ["DFT, in supercells of 120 to 224 sites, with the screened hybrid HSE06, r²SCAN with 1/ε∞ of exact exchange (DD-r²SCAN), the middle-range hybrid HISS and plain r²SCAN. Each has its own band edges and its own curves, along the line between the two charges' minima. A small v is a vacancy. These missed their lab check: half of 16 in HSE06 were 0.12 to 2.3 eV where the measured activation energy is under 0.09, so a high one doesn't show that the real capture is slow."], "members": [{"member": "C_O in bixbyite In₂O₃", "note": "+5 is never the stable charge. Its own record has further notes. In C_O(+6), C has left its site. In C_O(+5), C has left its site.", "r²SCAN": 0.0}, {"member": "C_O in rutile SnO₂", "note": "+5 is never the stable charge. Its own record has further notes. In C_O(+6), C has left its site. In C_O(+5), C has left its site."}, {"member": "C_O in monoclinic ZrO₂", "note": "It lies on site 2 of O's 2 kinds (3 Zr at a mean 2.09 Å in the crystal). +5 is never the stable charge. Its own record has further notes. In C_O(+6), C has left its site. In C_O(+5), C has left its site.", "r²SCAN": 0.01}, {"member": "C_O in monoclinic HfO₂", "note": "It lies on site 2 of O's 2 kinds (3 Hf at a mean 2.08 Å in the crystal). +5 is never the stable charge. Its own record has further notes. In C_O(+6), C has left its site. In C_O(+5), C has left its site.", "DD-r²SCAN": 0.09, "r²SCAN": 0.0}, {"member": "C_O in rock-salt MgO", "note": "+5 is never the stable charge. Its own record has further notes. In C_O(+6), C has left its site. In C_O(+5), C has left its site."}]}]}